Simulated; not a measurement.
{"formula": "C6H8CdN10O2", "space_group": "Fdd2", "property": "lattice thermal conductivity", "of": {"temperature_K": 300}, "method": {"name": "the phonons' Boltzmann equation with three-phonon, four-phonon and isotope scattering, and wave-like tunnelling between branches, on forces from r²SCAN+rVV10", "program": "The DFT code, phono3py 4.13 and FourPhonon 1.3, with our own scripts for the force constants", "known_error": "In our tests near 300 K, some in PBEsol, crystals that were too anharmonic for this method or had imaginary modes came out at 0.3 to 4 times the measured value."}, "notes": ["Wavevectors q are in the reciprocal axes of the conventional cell.", "The remaining notes are on the crystal's structure and ground state.", "The gap in r²SCAN+rVV10 is typically 20 to 30% too narrow, by our tests."], "caution": "Some of these results are doubtful; see the notes after them.", "structure": {"cell": {"a": 16.035, "b": 19.308, "c": 7.395}, "sites": [["Cd", "8a", 0, 0, 0.0002], ["C", "16b", 0.0366, 0.1427, 0.7757], ["C", "16b", 0.1039, 0.3611, 0.4036], ["C", "16b", 0.1019, 0.1931, 0.7161], ["O", "16b", 0.0487, 0.0796, 0.7772], ["N", "16b", 0.0226, 0.1285, 0.2523], ["N", "16b", 0.0359, 0.3275, 0.3334], ["N", "16b", 0.0642, 0.1854, 0.2701], ["N", "16b", 0.0724, 0.0799, 0.1791], ["N", "16b", 0.1074, 0.4267, 0.4586], ["H", "16b", 0.0418, 0.2743, 0.318], ["H", "16b", 0.0749, 0.2402, 0.6603], ["H", "16b", 0.1111, 0.4583, 0.0842], ["H", "16b", 0.1435, 0.1682, 0.62]], "relaxed_in": "r²SCAN+rVV10", "starting_structure": "a measured one from the Crystallography Open Database"}, "values": {"conductivity_W_per_m_K": null}, "ground_state": {"method": "r²SCAN+rVV10", "program": "dft", "energy_above_hull_meV_per_atom": 204, "magnetic_order": "none"}, "notes_on_the_results": {"notes": ["The conductivity isn't settled, since the calculation gives its phonons a mean width of 68.5% of their frequencies, counting none as over 100%, which is too wide for the method, whose limit is 8%. That width may be the method's error, since the crystal has stiff bonds, with phonons up to 3155 cm⁻¹, and where such bonds swing, as in a molecular ion, this method can overstate four-phonon scattering. Without four-phonon scattering, whose calculated rates are unsure once they are so high, the mean width would be 4.1%. The fitted force constants give no imaginary phonon.", "The solution itself came to 2.24 W/(m K), as a mean over directions. That and the figures below may be far off, and count as no values. In our tests, crystals that were too anharmonic mostly came out at 0.4 to 0.9 times their measured conductivities, but CuI at 4 times. The force constants were fitted to the forces in 70 randomly displaced supercells, with Born charges found by perturbation theory with r²SCAN.", "By direction, the solution came to 2.30 W/(m K) along a, 2.58 along b and 1.83 along c. These values by direction aren't settled, since the mesh of phonons is too coarse for them.", "The heat capacity is 1.66 MJ/(m³ K). In displacements as large as classical thermal motion's, the cubic forces are 11% of the harmonic ones. The strongest bonds set that figure, which says little of a loosely held atom. Over all the modes, most of which carry little heat, the phonons' widths are on average 68.5% of their frequencies, and would be 4.1% without four-phonon scattering. Four-phonon collisions make 74% of the scattering of those that carry the heat.", "Half of the heat is carried by phonons below 23 cm⁻¹, and nine tenths below 210, in a spectrum that reaches 3155 and whose widest gap runs from 1704 to 3023. Half is carried by free paths of over 2.2 nm, in modes that hold 0.19% of the heat capacity. Half is carried by phonons that are faster than 1.6 km/s, and half by those that live longer than 1.4 ps. These medians follow whichever modes still carry the heat, so more scattering can raise them.", "By frequency, in steps of 50 cm⁻¹ from zero, the shares of the heat are 85, 3, 1, 1, 3, 0, 0, 1 and 4%, with 2% above 450. By branch, counted from the lowest at each wavevector, the first 6 carry 20, 52, 11, 1, 1 and 0%, and the other 156 together 14%.", "These are the 8 modes with the largest shares of the heat on this mesh of 180 wavevectors, each with its number of equivalent wavevectors, its frequency, speed and lifetime, and their joint share: branch 2 at q = (0, 0, 1/5), ×2, 18 cm⁻¹, 1.9 km/s, 6.8 ps, 19.9%; branch 2 at q = (1/3, 1/3, 0), ×4, 23 cm⁻¹, 2.1 km/s, 1.4 ps, 6.3%; branch 1 at q = (1/3, 1/3, 0), ×4, 14 cm⁻¹, 1.5 km/s, 2.5 ps, 5.7%; branch 2 at q = (0, 1/3, 0), ×2, 13 cm⁻¹, 2.2 km/s, 2.3 ps, 5.0%; branch 2 at q = (0, 1/3, 1/5), ×4, 18 cm⁻¹, 1.6 km/s, 1.3 ps, 4.3%; branch 2 at q = (1/3, 1/3, 1/5), ×8, 26 cm⁻¹, 1.9 km/s, 0.45 ps, 3.6%; branch 1 at q = (0, 1/3, 0), ×2, 10 cm⁻¹, 1.6 km/s, 2.7 ps, 3.1%; branch 2 at q = (1/3, 0, 0), ×2, 17 cm⁻¹, 2.0 km/s, 1.2 ps, 3.0%. The modes nearest Γ also stand for the longer waves that the mesh misses, so their shares, and those of the lowest frequencies, depend on the mesh. The four-phonon rates are sampled at random, so the lifetime and share of a mode that is scattered mostly that way can be far off.", "It would be 13% higher without four-phonon scattering, the same with one isotope of each element, and the same by relaxation times. Tunnelling between modes gives 99% of it, or 2.2 W/(m K), which is left out of the shares of the heat above. In grains of 100 nm, whose walls scatter every phonon, it is 2.24 W/(m K), or 100% as much. That includes 2.2 W/(m K) of tunnelling, which was calculated again with the walls' scattering added to the modes' widths. Of the heat in those grains, tunnelling aside, half is carried below 23 cm⁻¹ and nine tenths below 221, and the lowest three branches carry 83%. Tunnelling isn't calculated again for the mean values without four-phonon scattering and with one isotope of each element, but is held at 2.2 W/(m K).", "By the fitted force constants, the lowest optical mode at Γ is 43 cm⁻¹, moving the atoms mostly along c, with 61% of its kinetic energy on Cd, 20% on N and 11% on O; and the lowest mode of the waves that double the cell, at the zone-boundary point q = (0, 1, 0), is 22 cm⁻¹, moving the atoms mostly along c, with 37% of its kinetic energy on N, 28% on Cd, 20% on C and 12% on O. Under 40 cm⁻¹ the fit can be off by tens of cm⁻¹, and can hide a weak instability. A mode can be low because its atoms are heavy, so these shares needn't show which atom is held most loosely.", "At 300 K its phonons are strongly damped. Heat then also shifts their frequencies, which is left out, and can change the value by a third or more. The widths and the four-phonon share may be too high, and the conductivity too low, since the crystal has stiff bonds, with phonons up to 3155 cm⁻¹, and where such bonds swing, as in a molecular ion, this method can overstate four-phonon scattering. Hydrogen's zero-point motion is large, and its effect on the force constants is left out. In our test, r²SCAN gave LiH 1.5 times its measured conductivity, and NaH 3 times a pressed pellet's.", "In its harmonic spectrum, by frozen waves, a mode at Γ or on the zone's boundary is too soft, beside the calculation's noise, to be sure of its frequency or that it's real.", "The remaining notes are on the crystal's structure and ground state.", "Its volume ends 8% smaller and its cell's c ends 10% shorter than in the measured structure from which it began."]}, "run_times": {"this_property": ["Drawing of randomly displaced supercells: 10 s on 4 vCPUs (AMD EPYC).", "r²SCAN+rVV10 single point, 74 runs: from 8 s (162 atoms, 1 k-point) to 86 s (270 atoms, 4 k-points) on 16 vCPUs, summing to 36 min.", "r²SCAN DFPT permittivity and Born charges with their ground state (54 atoms, 3×3×3 k-mesh, further k-points of its own for the field's response): 35 s on 16 vCPUs (Intel Xeon).", "phono3py and FourPhonon, phonon Boltzmann transport with three-phonon scattering and randomly sampled four-phonon processes, after a fit of force constants to given forces (54 atoms, 180 three-phonon q-points): 57 min on 16 vCPUs (Intel Xeon).", "Together these used 25 vCPU-hours."]}}